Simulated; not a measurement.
{"formula": "RbNaPbF6", "space_group": "P312", "property": "relaxed structure and formation energy", "method": {"name": "r²SCAN", "program": "dft", "known_error": "On oxides and halides in our tests, it missed measured formation enthalpies by 0.07 eV per atom and volumes by 1% on average. Its competing phases and elements may have used any of our builds. Put on one zero, their energies agreed within 0.13 meV per atom in nine of ten, but about one magnetic run in fifty ended in another state."}, "notes": ["A learned potential took the relaxation's first steps, and DFT finished it. No distortion of lower symmetry was looked for, except any that an order of spins or orbitals brings, so the crystal may be unstable against one.", "The values with spin–orbit coupling rest on a further run, with no atom moved. All the others leave it out. In our tests on four compounds of Pb, formation energies lay 0.12 eV per atom below measured enthalpies on average without the coupling, and 0.03 below with it.", "The hull is built from a list of measured and predicted phases of these elements, in the same method. Most of those were relaxed by a learned potential and then loosely by DFT, which in a few left the potential's cell as it was.", "Without spin–orbit coupling, which lowers free atoms of Tl, Pb, Bi and Po, the cohesive energy is too high.", "The formation energy is relative to bcc Rb, bcc Na, fcc Pb and F₂ molecules.", "Our list of phases has no other structure of this formula, so none was compared.", "The gap of a halide in r²SCAN is typically 25 to 35% too narrow, by our tests."], "values": {"formation_energy_eV_per_atom": -2.587, "energy_above_hull_meV_per_atom": 20, "cohesive_energy_eV_per_atom": 3.69, "band_gap_eV": 4.57, "gap_is_direct": false, "least_direct_gap_eV": 4.59, "density_g_per_cm3": 4.06, "volume_Å3_per_atom": 19.55, "magnetic_order": "none", "formation_energy_with_spin_orbit_eV_per_atom": -2.555, "band_gap_with_spin_orbit_eV": 4.58, "least_direct_gap_with_spin_orbit_eV": 4.6, "dimensions_of_bonding": 3, "is_polar": false, "nearest_neighbours_Å": {"Pb–F": 2.08, "Na–F": 2.3, "Rb–F": 2.83}, "neighbours": {"Rb": "6 F at 2.83 Å [RbF₆ octahedron, angles 85 to 99°]", "Na": "6 F at 2.30 Å [NaF₆ octahedron, angles 74 to 97°]", "Pb": "6 F at 2.08 Å [PbF₆ octahedron, angles 83 to 94°]", "F": "1 Pb at 2.08 Å, 1 Na at 2.30 Å and 1 Rb at 2.83 Å"}, "shortest_distances_of_other_pairs_Å": {"Na–Pb": 3.4}, "lowest_mixture_of_other_formulas": [{"formula": "Na2PbF6", "space_group": "P4_2/mnm", "share_of_atoms": 0.5, "formation_energy_eV_per_atom": -2.577, "structure_is_by_analogy": true}, {"formula": "Rb2PbF6", "space_group": "P-3m1", "share_of_atoms": 0.5, "formation_energy_eV_per_atom": -2.636, "structure_is_by_analogy": true}], "energy_above_that_mixture_meV_per_atom": 20}, "structure": {"cell": {"a": 5.888, "c": 5.86}, "sites": [["Rb", "1a", 0, 0, 0], ["Na", "1d", "1/3", "2/3", 0.5], ["Pb", "1f", "2/3", "1/3", 0.5], ["F", "6l", 0.3877, 0.0281, 0.6979]], "relaxed_in": "r²SCAN", "before_relaxation": {"source": "a calculated one from the Alexandria database", "space_group": "P312", "cell": {"a": 6.035, "c": 5.784}, "sites": [["Rb", "1a", 0, 0, 0], ["Na", "1d", "1/3", "2/3", 0.5], ["Pb", "1f", "2/3", "1/3", 0.5], ["F", "6l", 0.3901, 0.0295, 0.7024]]}}, "notes_on_the_results": {"notes": ["Through its 6 F, Na shares edges with 3 Pb. Through its 6 F, Pb shares edges with 3 Na. That count leaves out Rb.", "The relaxed crystal is itself among the listed phases, one from Alexandria.", "No moments survive from a start with parallel spins.", "The band gap is indirect, from a point near k = (0.15, 0.15, 0.09) to Γ. The least direct gap lies at Γ. Here k is in the reciprocal axes of the conventional cell."]}, "run_times": {"relaxation_and_ground_state": ["The learned potential PET-MAD, first guess at the structure, which DFT may not use (9 atoms): 11 s on 4 vCPUs (AMD EPYC).", "r²SCAN single point, 3 runs (9 atoms): from 7 s (4×4×4 k-mesh) to 16 s (7×7×7 k-mesh) on 4 vCPUs (Intel Xeon), summing to 35 s.", "r²SCAN relaxation (9 atoms, 4×4×4 k-mesh, 6 steps): 15 s on 4 vCPUs (Intel Xeon).", "r²SCAN single point with band energies, 2 runs (9 atoms, 4×4×4 k-mesh): 9 s (bands at 15 k-points) and 19 s (bands at 63 k-points) on 4 vCPUs (Intel Xeon).", "r²SCAN+SOC single point with band energies (9 atoms, 4×4×4 k-mesh, bands at 11 k-points): 20 s on 4 vCPUs (Intel Xeon).", "Together these used 7.3 vCPU-minutes."]}}